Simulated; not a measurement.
{"property": "migration barrier of a dopant or an impurity", "host": "LiTaO3", "host_structure": "rhombohedral", "guest": "Cl", "defect": "interstitial Cl", "charge": 1, "unpaired_electrons": 0, "choice_of_charge": "A rough first look in r²SCAN tried the charges +1 and −1. This one was taken as the lowest of those over part of the gap. It needn't be the stable one at a given Fermi level.", "definition": "The highest point of the lowest path that was found on which the guest can travel without end in at least one direction, counted from the defect's lowest form (a form is a relaxed local minimum), at a fixed charge and spin. As for diffusion in equilibrium, the path needn't pass through that form, though a guest that starts there has to get out of it first. The guest may take a host atom's site while that atom stays beside it (within 3.3 Å for the lowest form, unless the path has a lower one, and about 4.7 Å on the way, or 0.3 Å more in the larger cell). It leaves out the energy to form the defect, and any trapping at others.", "method": "Plane-wave PAW DFT in our DFT code, on the host's r²SCAN lattice, with the supercell fixed and all atoms free. Forms were relaxed from many starts and joined by climbing-image elastic bands, in r²SCAN at 420 eV, in 80 sites with one mean-value k-point. The search then went on from its low forms and hops in 250 sites with the Γ point. In all it took 192 relaxations and 137 bands in r²SCAN. r²SCAN's barrier is from single points on the deciding structures, at 520 eV with one mean-value k-point. HSE06's adds to each of those the change from r²SCAN to HSE06 in the 80-site cell, where both relaxed the forms and the bands. HSE06 had no search of its own. The barrier has no spin polarisation. Single points at 420 eV, with the searches' k-points, then tested the lowest form and the highest saddle against r²SCAN's triplet and, if that lay under 2.5 eV above, against a start with opposite spins. Warnings about magnetism can come from those. A charged cell has a uniform background, and no correction, which would nearly cancel in a barrier. There is no zero-point, thermal, spin–orbit or added dispersion term.", "known_errors": "Against measured barriers of interstitials, r²SCAN missed 13 in covalent semiconductors, mostly silicon, by 0.11 eV on average (at worst 0.75 too low); 5 of H, Li and He in TiO₂, SnO₂ and In₂O₃ by 0.42 eV on average (at worst 1.15 too low); and 10 loosely measured ones, most in nitrides, by 0.43 eV on average (at worst 1.15 too low). HSE06 did about as well. None was of a halogen or in HfO₂, ZrO₂ or Al₂O₃, and a measured barrier can include trapping or be along a harder direction. The search can miss a lower form or path. A second one, with other random starts and twice the effort, moved 3 of 97 barriers by over 0.1 eV. VASP, on the same structures, came within 0.02 eV of 18 r²SCAN barriers of closed-shell defects in hosts with a gap, on average, and 0.11 at worst.", "migration_barrier_eV": {"r2SCAN": 0.92, "HSE06": 0.96}, "r2SCAN_barrier_is_for_travel": "in all three dimensions", "directions": {"about": "These are r²SCAN's as relaxed, and those by extent count from form A. Directions and planes are in the conventional cell, and stand for their equivalents, which together may span more dimensions than one path does. All but the lowest had a lighter search, and so are upper bounds.", "r2SCAN_barriers_by_extent_of_travel_eV": {"in all three dimensions": 0.92}, "if_it_never_rests_on_a_host_site": {"r2SCAN_barrier_eV": 0.48, "from_a_form_whose_r2SCAN_energy_is_eV": 0.44, "which_is": "Cl 0.9 Å from a site of Li, with a displaced Li atom 2.2 Å from it. Nearest to the guest are 1 O at 1.70 Å."}}, "path": {"about": "Structures and energies here are r²SCAN's as relaxed, before the final single points, and energies count from form A. A letter stands for all of a form's copies by symmetry, and a hop may be taken either way. Up to five of the lowest forms are listed, with those on the path. Other atoms than those named may lie well off their sites.", "forms": {"A": {"r2SCAN_energy_eV": 0.0, "is": "Cl 0.3 Å from a site of O, with a displaced O atom 3.2 Å from it. Nearest to the guest are 1 Li at 2.21 Å, 2 Ta at 2.43 to 2.49 Å, 1 Li at 2.52 Å and 1 O at 2.75 Å."}, "B": {"r2SCAN_energy_eV": 0.02, "is": "Cl 0.5 Å from a site of O, with a displaced O atom 2.6 Å from it. Nearest to the guest are 1 Li at 2.20 Å, 2 Ta at 2.44 to 2.48 Å, 1 Li at 2.47 Å and 2 O at 2.63 to 2.72 Å."}, "C": {"r2SCAN_energy_eV": 0.04, "is": "Cl on a site of O, with a displaced O atom 3.0 Å from it. Nearest to the guest are 1 Li at 2.26 Å, 2 Ta at 2.44 to 2.46 Å, 1 Li at 2.50 Å and 2 O at 2.75 to 2.82 Å."}, "D": {"r2SCAN_energy_eV": 0.06, "is": "Cl 0.3 Å from a site of O, with a displaced O atom 2.9 Å from it. Nearest to the guest are 1 Li at 2.19 Å, 2 Ta at 2.44 to 2.47 Å and 1 Li at 2.56 Å."}, "E": {"r2SCAN_energy_eV": 0.07, "is": "Cl 0.5 Å from a site of O, with a displaced O atom 2.6 Å from it. Nearest to the guest are 1 Li at 2.17 Å, 2 Ta at 2.42 to 2.50 Å, 1 Li at 2.50 Å and 1 O at 2.64 Å."}, "F": {"r2SCAN_energy_eV": 0.44, "is": "Cl 0.9 Å from a site of Li, with a displaced Li atom 2.2 Å from it. Nearest to the guest are 1 O at 1.70 Å."}, "G": {"r2SCAN_energy_eV": 0.44, "is": "Cl 1.0 Å from a site of Li, with a displaced Li atom 2.1 Å from it. Nearest to the guest are 1 O at 1.71 Å and 1 Li at 2.12 Å."}, "H": {"r2SCAN_energy_eV": 0.58, "is": "Cl 0.9 Å from a site of O. Nearest to the guest are 1 O at 1.72 Å."}, "I": {"r2SCAN_energy_eV": 0.62, "is": "Cl between the sites. Nearest to the guest are 2 O at 1.84 to 1.88 Å and 1 Li at 2.29 Å."}, "J": {"r2SCAN_energy_eV": 0.69, "is": "Cl between the sites. Nearest to the guest are 1 O at 1.76 Å and 1 O at 1.99 Å."}, "K": {"r2SCAN_energy_eV": 0.74, "is": "Cl between the sites, with a displaced Li atom 2.1 Å from it. Nearest to the guest are 1 O at 1.68 Å and 1 Li at 2.10 Å."}}, "hops": [{"hop": 1, "between": ["H", "F"], "largest_moves": "Cl by 1.5 Å and Li by 1.1 Å", "r2SCAN_energies_along_it_eV": [0.58, 0.62, 0.69, 0.51, 0.46, 0.44]}, {"hop": 2, "between": ["H", "I"], "largest_moves": "Cl by 1.0 Å", "r2SCAN_energies_along_it_eV": [0.58, 0.64, 0.73, 0.67, 0.62]}, {"hop": 3, "between": ["J", "I"], "largest_moves": "Li by 1.2 Å", "r2SCAN_energies_along_it_eV": [0.69, 0.75, 0.72, 0.65, 0.62]}, {"hop": 4, "between": ["K", "J"], "largest_moves": "Cl by 1.1 Å", "r2SCAN_energies_along_it_eV": [0.74, 0.8, 0.92, 0.76, 0.69], "is_the_highest": true}, {"hop": 5, "between": ["G", "K"], "largest_moves": "Cl by 0.9 Å and Li by 0.7 Å", "r2SCAN_energies_along_it_eV": [0.44, 0.55, 0.76, 0.78, 0.74]}, {"hop": 6, "between": ["H", "G"], "largest_moves": "Cl by 1.0 Å and Li by 0.9 Å", "r2SCAN_energies_along_it_eV": [0.58, 0.62, 0.69, 0.62, 0.49, 0.44]}], "a_sequence_of_hops_that_repeats": [1, 2, 3, 4, 5, 6, 1], "at_the_highest_saddle": "Nearest to the guest are 1 O at 1.67 Å.", "r2SCAN_top_of_the_lowest_path_found_that_passes_through_A_as_relaxed_eV": 1.16}, "r2SCAN_as_relaxed_by_sites_in_the_supercell_eV": {"80": 0.93, "250": 0.92, "80, for the larger cell's form and saddle": 0.91}, "structures": {"about": "The cells are the host's r²SCAN ones. The atoms are those within 4.5 Å of the guest, in Å from it, as r²SCAN relaxed them. The saddle needn't lie beside the lowest form.", "space_group": "R3c (161)", "conventional_cell_ang": [[5.137, 0.0, 0.0], [-2.568, 4.449, 0.0], [0.0, 0.0, 13.802]], "supercell_ang": [[0.0, 0.0, -13.802], [0.0, 14.829, 4.601], [12.842, 7.414, -4.601]], "lowest_form": ["Cl 0.00 0.00 0.00", "Li 2.05 0.09 -0.81", "Ta -1.03 1.95 1.03", "Ta -1.02 -1.67 -1.54", "Li -0.93 -1.73 1.58", "O 0.42 1.37 2.34", "O -0.03 -2.81 -0.11", "O -2.28 0.41 1.71", "O 0.62 -1.37 -2.46", "O 0.98 -1.56 2.26", "O 1.00 1.44 -2.36", "O 0.05 2.99 -0.07", "O -2.48 -1.72 -0.07", "O -1.96 -0.22 -2.34", "O 2.53 1.77 -0.05", "O -2.53 1.80 -0.14", "O 2.63 -1.68 -0.07", "O -1.67 -0.39 2.76", "Li -0.96 1.46 -2.99", "Li -3.42 0.01 -0.60", "Ta 1.63 -2.99 0.87", "Ta 1.54 -0.01 3.21", "Ta 1.64 3.00 -1.45", "Li 1.69 3.00 1.60", "O 3.15 0.25 2.22", "O 3.16 -0.21 -2.36", "Ta 1.60 -0.03 -3.72", "O -1.78 3.09 2.30", "O -1.72 -3.12 -2.43", "O -2.00 -3.20 2.24", "O -1.89 3.19 -2.39", "Li -0.92 1.45 4.11"], "highest_saddle": ["Cl 0.00 0.00 0.00", "O -0.14 1.53 0.65", "Li 1.22 -1.78 -0.24", "Ta -2.07 0.63 1.35", "O -0.86 -1.07 -2.16", "O -0.36 -2.58 0.25", "Ta 0.83 2.28 -1.21", "O -2.59 -0.89 0.27", "O 1.42 0.78 -2.27", "O -0.95 -0.58 2.56", "O 2.81 -0.89 0.23", "O 2.36 1.97 0.11", "O 1.75 0.49 2.50", "Ta -1.88 -2.32 -1.13", "O -0.89 2.34 -2.05", "Li 0.67 2.14 2.36", "O 1.74 -2.03 -2.05", "Li -1.82 0.66 -2.76", "O -2.83 1.98 0.23", "Li -1.83 -2.34 1.86", "Ta 0.78 -0.78 -3.41", "Ta 3.32 0.69 1.16", "O -1.33 2.07 2.69", "Ta 0.74 -0.83 3.48", "O 1.35 -2.33 2.49", "O 0.14 3.79 0.04", "Li -1.81 3.63 -0.44", "Ta 0.71 -3.89 1.24", "O 2.29 -3.48 0.19", "Ta 3.47 -2.30 -1.17", "O -3.75 0.62 -2.07", "O -3.52 0.54 2.54", "Li 3.35 0.71 -2.78", "Li 3.30 -2.28 1.85", "O -0.27 0.49 -4.39"]}, "warnings_in_any_run_including_those_set_aside": {"cutoff_below_recommended": "The cutoff of 420 eV is below the recommended 500 eV.", "changed_orbitals": "An atom's p, d or f electrons moved to other orbitals or atoms between two SCF runs.", "neb_end_point": "The first end point is at least 0.035 eV higher than another geometry on the same side of the energy maximum, so the barrier from this end point is underestimated.", "barrier_in_doubt": "The path is highest at an end point, so it has no barrier, to the accuracy of force_tolerance.", "lost_moment": "An atom or the cell lost its initial magnetic moment."}, "run_times": ["a first look at one charge, with several r²SCAN relaxations side by side, in our DFT code (81 atoms): 174 s on 16 vCPUs (AMD EPYC).", "a stretch of the search, which is many r²SCAN relaxations and elastic bands, in our DFT code, 4 runs (81 to 251 atoms): 3,006 to 6,444 s each on 16 vCPUs (AMD EPYC).", "r²SCAN single point, in our DFT code, 2 runs (81 atoms): 15 to 19 s each on 16 vCPUs (AMD EPYC).", "r²SCAN single point, at the higher cutoff and on the finer mesh, in our DFT code, 6 runs (251 atoms): 52 to 136 s each on 16 vCPUs (AMD EPYC).", "relaxations in r²SCAN and then in HSE06, in our DFT code, 3 runs (81 atoms): 74 to 77 s each on 16 vCPUs (AMD EPYC).", "elastic bands in r²SCAN and then in HSE06, with their ends' relaxations, in our DFT code, 3 runs (81 atoms): 254 to 413 s each on 16 vCPUs (AMD EPYC).", "HSE06 single point, in our DFT code (81 atoms): 36 s on 16 vCPUs (AMD EPYC).", "r²SCAN single points that test a closed shell against spin-polarised states, in our DFT code, 3 runs (81 to 251 atoms): 48 to 175 s each on 16 vCPUs (AMD EPYC)."]}